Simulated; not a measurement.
{"material": "amorphous Al₀.₉Sn₀.₁O₁.₅₅ on 4H-SiC", "family": "amorphous insulators on GaN and silicon carbide", "design": {"channel": "4H-SiC", "host": "Al", "guest": "Sn", "share": 0.1, "nitrogen": 0}, "what": "one periodic stack of amorphous Al₀.₉Sn₀.₁O₁.₅₅ and 4H-SiC(0001), with two interfaces", "formula": "Al40Sn4C120H24O80Si120", "method": "Quenched from the melt with the learned potential PET-MAD, and partly relaxed in r²SCAN with the channel's inner planes held. The barriers use this stack's line-up, HSE06 edges for the channel, and dielectric-dependent PBE0 edges for the vibrating glass. The channel is two mirrored halves, whose backs are capped with hydrogen and face each other across a gap.", "check_against_measurements": {"summary": "Barriers for holes were compared with 18 photoemission values from three groups, mostly of simple oxides on GaN. A change of insulator within one group's values was 0.63 eV off, against 1.03 eV for predicting no change, but among the metal oxides alone it was hardly better than predicting no change. Barriers for electrons failed the same check (1.6 eV off, no better than no change), and oxynitrides, the interface's own dipole and the other properties are unchecked.", "properties": {"barrier for holes": {"bar": "missed, with an error in a change of 0.63 eV, where 0.5 was allowed and predicting no change gives 1.03", "least_change_taken_as_resolved": "0.65 eV"}}, "failed": {"barrier for electrons": "an error in a change of 1.63 eV, against a bar of 0.50 and 1.60 for predicting no change"}}, "known_limit": "Against 12 measured cases on GaN and SiC, ten of this method's conduction edges were within about 0.8 eV, as often high as low. MgO's was about 3 eV too low, and that of an oxide of Al and Ti 1.5 eV too high. So a change in the barrier for electrons between insulators was no better than predicting none.", "caveats": ["By our own rule, a cell is partly crystallised if its cations' strongest Bragg peak is over half a perfect crystal's. Glassy ones have 0.15 to 0.4 of it, and some lie between.", "The hybrid's gaps of these glasses can miss those of real films by about 2 eV either way. Silica's is 9.9 eV against a measured 8.9 (Afanas'ev and Stesmans, 2000), and MgO's barriers on GaN are 2.3 eV for holes and 0.1 for electrons, against a measured 1.2 and 2.8 (Supardan and colleagues, 2019)."], "against_photoemission": "This very pair wasn't compared. In the check's Al₂O₃ on 4H-SiC, the insulator's conduction edge over the channel's valence edge is 0.82 eV below one group's measured value, and the barrier for holes is 0.71 eV above one group's measured value. This design may miss by another amount.", "quench_ps": 13.8, "partly_crystallised": false, "strongest_bragg_peak_of_the_cations": 0.18, "barriers_ev": {"electrons": null, "holes": null}, "r2scan_gap_at_one_k_point_ev": 0.07, "largest_force_left_ev_angstrom": 0.668, "structure_from_learned_potential": {"lattice_angstrom": [[9.228, 5.328, 0.0], [-9.228, 5.328, 0.0], [0.0, 0.0, 44.504]], "sites_fractional": [["Si", 0.0017, 0.5029, 0.6164], ["Si", 0.1704, 0.8401, 0.6172], ["Si", 0.0049, 0.0052, 0.6148], ["Si", 0.1635, 0.3324, 0.6148], ["Si", 0.3299, 0.6647, 0.6186], ["Si", 0.3351, 0.1776, 0.617], ["Si", 0.5058, 0.5075, 0.6175], ["Si", 0.6738, 0.843, 0.618], ["Si", 0.5006, 0.0091, 0.6166], ["Si", 0.671, 0.3349, 0.6157], ["Si", 0.8367, 0.6688, 0.6165], ["Si", 0.8345, 0.1713, 0.6143], ["C", 0.169, 0.6711, 0.6022], ["C", 0.3341, 0.0082, 0.602], ["C", 0.1695, 0.1714, 0.6003], ["C", 0.3354, 0.5015, 0.6026], ["C", 0.5005, 0.8359, 0.6046], ["C", 0.5041, 0.3403, 0.6024], ["C", 0.67, 0.6736, 0.6029], ["C", 0.8352, 0.0031, 0.6012], ["C", 0.6676, 0.1689, 0.6001], ["C", 0.8359, 0.503, 0.6016], ["C", 0.0015, 0.8352, 0.6017], ["C", 0.001, 0.3373, 0.6004], ["Si", 0.1672, 0.6675, 0.56], ["Si", 0.3332, 0.0017, 0.5599], ["Si", 0.1675, 0.1675, 0.5589], ["Si", 0.3339, 0.5003, 0.56], ["Si", 0.4998, 0.8334, 0.5607], ["Si", 0.5003, 0.3344, 0.5599], ["Si", 0.667, 0.6681, 0.56], ["Si", 0.833, 0.9998, 0.5593], ["Si", 0.6665, 0.1669, 0.5589], ["Si", 0.834, 0.5005, 0.5596], ["Si", 0.0003, 0.8332, 0.5596], ["Si", 0.0001, 0.3342, 0.5589], ["C", 0.1667, 0.5, 0.5452], ["C", 0.3333, 0.8333, 0.5452], ["C", 0.1667, 1.0, 0.5452], ["C", 0.3333, 0.3333, 0.5452], ["C", 0.5, 0.6667, 0.5452], ["C", 0.5, 0.1667, 0.5452], ["C", 0.6667, 0.5, 0.5452], ["C", 0.8333, 0.8333, 0.5452], ["C", 0.6667, 1.0, 0.5452], ["C", 0.8333, 0.3333, 0.5452], ["C", 0.0, 0.6667, 0.5452], ["C", 0.0, 0.1667, 0.5452], ["Si", 0.1667, 0.5, 0.5026], ["Si", 0.3333, 0.8333, 0.5026], ["Si", 0.1667, 1.0, 0.5026], ["Si", 0.3333, 0.3333, 0.5026], ["Si", 0.5, 0.6667, 0.5026], ["Si", 0.5, 0.1667, 0.5026], ["Si", 0.6667, 0.5, 0.5026], ["Si", 0.8333, 0.8333, 0.5026], ["Si", 0.6667, 1.0, 0.5026], ["Si", 0.8333, 0.3333, 0.5026], ["Si", 0.0, 0.6667, 0.5026], ["Si", 0.0, 0.1667, 0.5026], ["C", 0.1667, 0.6667, 0.4884], ["C", 0.3333, 0.0, 0.4884], ["C", 0.1667, 0.1667, 0.4884], ["C", 0.3333, 0.5, 0.4884], ["C", 0.5, 0.8333, 0.4884], ["C", 0.5, 0.3333, 0.4884], ["C", 0.6667, 0.6667, 0.4884], ["C", 0.8333, 0.0, 0.4884], ["C", 0.6667, 0.1667, 0.4884], ["C", 0.8333, 0.5, 0.4884], ["C", 0.0, 0.8333, 0.4884], ["C", 0.0, 0.3333, 0.4884], ["Si", 0.1667, 0.6667, 0.446], ["Si", 0.3333, 0.0, 0.446], ["Si", 0.1667, 0.1667, 0.446], ["Si", 0.3333, 0.5, 0.446], ["Si", 0.5, 0.8333, 0.446], ["Si", 0.5, 0.3333, 0.446], ["Si", 0.6667, 0.6667, 0.446], ["Si", 0.8333, 0.0, 0.446], ["Si", 0.6667, 0.1667, 0.446], ["Si", 0.8333, 0.5, 0.446], ["Si", 0.0, 0.8333, 0.446], ["Si", 0.0, 0.3333, 0.446], ["C", 1.0, 0.5, 0.432], ["C", 0.1667, 0.8333, 0.432], ["C", 0.0, 0.0, 0.432], ["C", 0.1667, 0.3333, 0.432], ["C", 0.3333, 0.6667, 0.432], ["C", 0.3333, 0.1667, 0.432], ["C", 0.5, 0.5, 0.432], ["C", 0.6667, 0.8333, 0.432], ["C", 0.5, 1.0, 0.432], ["C", 0.6667, 0.3333, 0.432], ["C", 0.8333, 0.6667, 0.432], ["C", 0.8333, 0.1667, 0.432], ["Si", 1.0, 0.5, 0.3895], ["Si", 0.1667, 0.8333, 0.3895], ["Si", 0.0, 0.0, 0.3895], ["Si", 0.1667, 0.3333, 0.3895], ["Si", 0.3333, 0.6667, 0.3895], ["Si", 0.3333, 0.1667, 0.3895], ["Si", 0.5, 0.5, 0.3895], ["Si", 0.6667, 0.8333, 0.3895], ["Si", 0.5, 1.0, 0.3895], ["Si", 0.6667, 0.3333, 0.3895], ["Si", 0.8333, 0.6667, 0.3895], ["Si", 0.8333, 0.1667, 0.3895], ["C", 0.1667, 0.6667, 0.3753], ["C", 0.3333, 0.0, 0.3753], ["C", 0.1667, 0.1667, 0.3753], ["C", 0.3333, 0.5, 0.3753], ["C", 0.5, 0.8333, 0.3753], ["C", 0.5, 0.3333, 0.3753], ["C", 0.6667, 0.6667, 0.3753], ["C", 0.8333, 0.0, 0.3753], ["C", 0.6667, 0.1667, 0.3753], ["C", 0.8333, 0.5, 0.3753], ["C", 0.0, 0.8333, 0.3753], ["C", 0.0, 0.3333, 0.3753], ["H", 0.1667, 0.6667, 0.3513], ["H", 0.3333, 0.0, 0.3513], ["H", 0.1667, 0.1667, 0.3513], ["H", 0.3333, 0.5, 0.3513], ["H", 0.5, 0.8333, 0.3513], ["H", 0.5, 0.3333, 0.3513], ["H", 0.6667, 0.6667, 0.3513], ["H", 0.8333, 0.0, 0.3513], ["H", 0.6667, 0.1667, 0.3513], ["H", 0.8333, 0.5, 0.3513], ["H", 0.0, 0.8333, 0.3513], ["H", 0.0, 0.3333, 0.3513], ["Si", 0.0042, 0.5034, 0.9979], ["Si", 0.1595, 0.8317, 0.9986], ["Si", 0.9988, 0.9991, 0.0002], ["Si", 0.1629, 0.3326, 0.9996], ["Si", 0.3313, 0.6704, 0.9976], ["Si", 0.3321, 0.1685, 0.0002], ["Si", 0.4973, 0.5009, 0.9991], ["Si", 0.6642, 0.8354, 0.9989], ["Si", 0.4998, 0.0041, 0.0014], ["Si", 0.6602, 0.3336, 0.9987], ["Si", 0.8304, 0.6725, 0.9997], ["Si", 0.8345, 0.1734, 0.0009], ["C", 0.166, 0.6691, 0.0135], ["C", 0.3295, 1.0, 0.0135], ["C", 0.1651, 0.1676, 0.0141], ["C", 0.3299, 0.5015, 0.0127], ["C", 0.4978, 0.8346, 0.0141], ["C", 0.4983, 0.3345, 0.0145], ["C", 0.6624, 0.6684, 0.014], ["C", 0.8326, 0.0029, 0.0134], ["C", 0.6669, 0.1718, 0.0147], ["C", 0.8318, 0.5009, 0.0116], ["C", 0.9979, 0.835, 0.0153], ["C", 0.0009, 0.337, 0.0147], ["Si", 0.1666, 0.6671, 0.0558], ["Si", 0.3321, 0.9995, 0.0561], ["Si", 0.1664, 0.1668, 0.0564], ["Si", 0.3326, 0.5006, 0.0556], ["Si", 0.4992, 0.8328, 0.0562], ["Si", 0.5001, 0.3336, 0.0564], ["Si", 0.6658, 0.6671, 0.0561], ["Si", 0.8331, 0.0002, 0.0561], ["Si", 0.667, 0.1681, 0.0567], ["Si", 0.8332, 0.4999, 0.0553], ["Si", 0.9998, 0.8335, 0.0567], ["Si", 0.0006, 0.3345, 0.0566], ["C", 0.1667, 0.5, 0.0706], ["C", 0.3333, 0.8333, 0.0706], ["C", 0.1667, 1.0, 0.0706], ["C", 0.3333, 0.3333, 0.0706], ["C", 0.5, 0.6667, 0.0706], ["C", 0.5, 0.1667, 0.0706], ["C", 0.6667, 0.5, 0.0706], ["C", 0.8333, 0.8333, 0.0706], ["C", 0.6667, 1.0, 0.0706], ["C", 0.8333, 0.3333, 0.0706], ["C", 0.0, 0.6667, 0.0706], ["C", 0.0, 0.1667, 0.0706], ["Si", 0.1667, 0.5, 0.1132], ["Si", 0.3333, 0.8333, 0.1132], ["Si", 0.1667, 1.0, 0.1132], ["Si", 0.3333, 0.3333, 0.1132], ["Si", 0.5, 0.6667, 0.1132], ["Si", 0.5, 0.1667, 0.1132], ["Si", 0.6667, 0.5, 0.1132], ["Si", 0.8333, 0.8333, 0.1132], ["Si", 0.6667, 1.0, 0.1132], ["Si", 0.8333, 0.3333, 0.1132], ["Si", 0.0, 0.6667, 0.1132], ["Si", 0.0, 0.1667, 0.1132], ["C", 0.1667, 0.6667, 0.1273], ["C", 0.3333, 0.0, 0.1273], ["C", 0.1667, 0.1667, 0.1273], ["C", 0.3333, 0.5, 0.1273], ["C", 0.5, 0.8333, 0.1273], ["C", 0.5, 0.3333, 0.1273], ["C", 0.6667, 0.6667, 0.1273], ["C", 0.8333, 0.0, 0.1273], ["C", 0.6667, 0.1667, 0.1273], ["C", 0.8333, 0.5, 0.1273], ["C", 0.0, 0.8333, 0.1273], ["C", 0.0, 0.3333, 0.1273], ["Si", 0.1667, 0.6667, 0.1697], ["Si", 0.3333, 0.0, 0.1697], ["Si", 0.1667, 0.1667, 0.1697], ["Si", 0.3333, 0.5, 0.1697], ["Si", 0.5, 0.8333, 0.1697], ["Si", 0.5, 0.3333, 0.1697], ["Si", 0.6667, 0.6667, 0.1697], ["Si", 0.8333, 0.0, 0.1697], ["Si", 0.6667, 0.1667, 0.1697], ["Si", 0.8333, 0.5, 0.1697], ["Si", 0.0, 0.8333, 0.1697], ["Si", 0.0, 0.3333, 0.1697], ["C", 1.0, 0.5, 0.1838], ["C", 0.1667, 0.8333, 0.1838], ["C", 0.0, 0.0, 0.1838], ["C", 0.1667, 0.3333, 0.1838], ["C", 0.3333, 0.6667, 0.1838], ["C", 0.3333, 0.1667, 0.1838], ["C", 0.5, 0.5, 0.1838], ["C", 0.6667, 0.8333, 0.1838], ["C", 0.5, 1.0, 0.1838], ["C", 0.6667, 0.3333, 0.1838], ["C", 0.8333, 0.6667, 0.1838], ["C", 0.8333, 0.1667, 0.1838], ["Si", 1.0, 0.5, 0.2263], ["Si", 0.1667, 0.8333, 0.2263], ["Si", 0.0, 0.0, 0.2263], ["Si", 0.1667, 0.3333, 0.2263], ["Si", 0.3333, 0.6667, 0.2263], ["Si", 0.3333, 0.1667, 0.2263], ["Si", 0.5, 0.5, 0.2263], ["Si", 0.6667, 0.8333, 0.2263], ["Si", 0.5, 1.0, 0.2263], ["Si", 0.6667, 0.3333, 0.2263], ["Si", 0.8333, 0.6667, 0.2263], ["Si", 0.8333, 0.1667, 0.2263], ["C", 0.1667, 0.6667, 0.2405], ["C", 0.3333, 0.0, 0.2405], ["C", 0.1667, 0.1667, 0.2405], ["C", 0.3333, 0.5, 0.2405], ["C", 0.5, 0.8333, 0.2405], ["C", 0.5, 0.3333, 0.2405], ["C", 0.6667, 0.6667, 0.2405], ["C", 0.8333, 0.0, 0.2405], ["C", 0.6667, 0.1667, 0.2405], ["C", 0.8333, 0.5, 0.2405], ["C", 0.0, 0.8333, 0.2405], ["C", 0.0, 0.3333, 0.2405], ["H", 0.1667, 0.6667, 0.2645], ["H", 0.3333, 0.0, 0.2645], ["H", 0.1667, 0.1667, 0.2645], ["H", 0.3333, 0.5, 0.2645], ["H", 0.5, 0.8333, 0.2645], ["H", 0.5, 0.3333, 0.2645], ["H", 0.6667, 0.6667, 0.2645], ["H", 0.8333, 0.0, 0.2645], ["H", 0.6667, 0.1667, 0.2645], ["H", 0.8333, 0.5, 0.2645], ["H", 0.0, 0.8333, 0.2645], ["H", 0.0, 0.3333, 0.2645], ["O", 0.8302, 0.1699, 0.6501], ["Sn", 0.453, 0.2049, 0.8439], ["O", 0.8233, 0.1006, 0.7597], ["Al", 0.5926, 0.1781, 0.6767], ["O", 0.1363, 0.485, 0.9104], ["O", 0.4345, 0.0691, 0.882], ["Al", 0.521, 0.9333, 0.7183], ["Al", 0.3886, 0.9444, 0.7862], ["O", 0.5233, 0.9409, 0.7598], ["Al", 0.7952, 0.0524, 0.6791], ["Al", 0.5305, 0.6559, 0.7375], ["O", 0.6602, 0.8473, 0.9626], ["Al", 0.9838, 0.8005, 0.9414], ["Al", 0.0486, 0.974, 0.8354], ["O", 0.1391, 0.3111, 0.9624], ["O", 0.8756, 0.4026, 0.7555], ["O", 0.0049, 0.1937, 0.9119], ["Al", 0.5224, 0.5486, 0.8892], ["Al", 0.1596, 0.0825, 0.7713], ["Al", 0.6853, 0.9427, 0.7732], ["O", 0.3295, 0.2096, 0.6535], ["O", 0.7002, 0.6631, 0.8698], ["O", 0.2449, 0.6247, 0.8533], ["Al", 0.4797, 0.3485, 0.9399], ["O", 0.065, 0.3686, 0.7866], ["Al", 0.1405, 0.3024, 0.8134], ["O", 0.3376, 0.6822, 0.9612], ["O", 0.7927, 0.1815, 0.8611], ["O", 0.6936, 0.8572, 0.6562], ["Sn", 0.2155, 0.9256, 0.8857], ["O", 0.1441, 0.0088, 0.7], ["Al", 0.0818, 0.6408, 0.848], ["O", 0.6008, 0.4601, 0.9091], ["Al", 0.2233, 0.3786, 0.73], ["O", 0.834, 0.6966, 0.9644], ["O", 0.8312, 0.6607, 0.6526], ["O", 0.968, 0.531, 0.8183], ["O", 0.279, 0.3244, 0.6977], ["O", 0.9323, 0.5144, 0.8713], ["O", 0.3002, 0.4776, 0.8075], ["O", 0.883, 0.8287, 0.8148], ["O", 0.7092, 0.9493, 0.8125], ["O", 0.0682, 0.7109, 0.7041], ["O", 0.6708, 0.0758, 0.9176], ["O", 0.5487, 0.6842, 0.8282], ["Al", 0.2374, 0.5678, 0.7804], ["Al", 0.1485, 0.1569, 0.6756], ["Al", 0.0144, 0.5387, 0.7246], ["O", 0.5647, 0.7917, 0.7102], ["Sn", 0.6581, 0.3988, 0.7389], ["O", 0.8414, 0.1997, 0.9641], ["Al", 0.8273, 0.3641, 0.843], ["O", 0.025, 0.496, 0.9617], ["Al", 0.2086, 0.8853, 0.6914], ["O", 0.3348, 0.182, 0.9634], ["O", 0.5206, 0.0227, 0.9653], ["O", 0.5234, 0.524, 0.6551], ["O", 0.0107, 0.4964, 0.6526], ["O", 0.4966, 0.0653, 0.8181], ["O", 0.3084, 0.6321, 0.6546], ["O", 0.8288, 0.7765, 0.7021], ["Al", 0.3021, 0.67, 0.922], ["Al", 0.5414, 0.9883, 0.8895], ["O", 0.9509, 0.0889, 0.6992], ["O", 0.0212, 0.0243, 0.6501], ["Al", 0.9705, 0.9496, 0.7156], ["O", 0.1967, 0.243, 0.7544], ["O", 0.8517, 0.6332, 0.7686], ["O", 0.5013, 0.0299, 0.652], ["O", 0.3964, 0.5958, 0.9012], ["Al", 0.0093, 0.3381, 0.9386], ["O", 0.0951, 0.3119, 0.8535], ["Al", 0.4526, 0.3719, 0.683], ["O", 0.3387, 0.7587, 0.8007], ["Al", 0.4194, 0.7447, 0.8351], ["O", 0.6723, 0.3259, 0.6514], ["O", 0.178, 0.7299, 0.9032], ["O", 0.7787, 0.2478, 0.8096], ["Al", 0.9994, 0.5505, 0.9112], ["O", 0.4484, 0.8462, 0.9144], ["O", 0.5608, 0.5491, 0.7103], ["Al", 0.7631, 0.5421, 0.8861], ["O", 0.4692, 0.344, 0.8131], ["O", 0.6676, 0.0852, 0.6994], ["O", 0.6356, 0.3156, 0.9605], ["O", 0.8641, 0.3623, 0.9194], ["O", 0.0067, 0.9939, 0.9632], ["Al", 0.7215, 0.2299, 0.9405], ["O", 0.1154, 0.4532, 0.7096], ["Al", 0.6702, 0.0741, 0.8299], ["Al", 0.1507, 0.48, 0.6697], ["O", 0.2304, 0.0829, 0.8549], ["O", 0.5295, 0.2732, 0.6997], ["O", 0.3466, 0.5536, 0.7494], ["O", 0.9873, 0.9382, 0.7553], ["O", 0.1465, 0.3245, 0.6517], ["O", 0.6675, 0.3637, 0.8573], ["O", 0.265, 0.0007, 0.7789], ["O", 0.3887, 0.4397, 0.8616], ["Al", 0.6467, 0.7083, 0.6835], ["O", 0.546, 0.9071, 0.8557], ["O", 0.0886, 0.9525, 0.914], ["O", 0.3297, 0.2818, 0.9135], ["O", 0.1356, 0.8206, 0.9626], ["O", 0.6748, 0.77, 0.764], ["O", 0.4939, 0.4861, 0.9633], ["Al", 0.2403, 0.4701, 0.8763], ["O", 0.9085, 0.987, 0.8587], ["O", 0.907, 0.6528, 0.913], ["O", 0.0966, 0.8145, 0.8489], ["O", 0.8324, 0.4941, 0.7083], ["O", 0.1766, 0.8499, 0.6528], ["O", 0.3681, 0.9299, 0.7081], ["Al", 0.5723, 0.9209, 0.9437], ["Al", 0.8802, 0.2639, 0.7762], ["Al", 0.7424, 0.819, 0.8397], ["O", 0.1048, 0.1204, 0.808], ["Al", 0.8505, 0.7893, 0.7758], ["O", 0.1207, 0.6204, 0.7605], ["Al", 0.9438, 0.1605, 0.8736], ["Al", 0.8945, 0.6567, 0.6884], ["Sn", 0.1516, 0.1511, 0.9349], ["Al", 0.4525, 0.4901, 0.8248], ["Al", 0.9535, 0.5595, 0.7802]]}, "structure_after_r2scan": {"lattice_angstrom": [[9.228, 5.328, 0.0], [-9.228, 5.328, 0.0], [0.0, 0.0, 44.504]], "sites_fractional": [["Si", 0.0024, 0.5006, 0.6162], ["Si", 0.1689, 0.8358, 0.6161], ["Si", 0.0033, 0.0019, 0.6144], ["Si", 0.164, 0.3279, 0.6144], ["Si", 0.3308, 0.6624, 0.6178], ["Si", 0.3352, 0.1711, 0.6158], ["Si", 0.5041, 0.5025, 0.6174], ["Si", 0.6732, 0.8381, 0.6173], ["Si", 0.4989, 0.0036, 0.6161], ["Si", 0.6677, 0.3313, 0.6156], ["Si", 0.8342, 0.6644, 0.6158], ["Si", 0.8316, 0.1676, 0.6146], ["C", 0.1684, 0.6677, 0.6021], ["C", 0.3334, 0.0032, 0.6017], ["C", 0.1692, 0.1669, 0.6004], ["C", 0.335, 0.4979, 0.6028], ["C", 0.5008, 0.8327, 0.6046], ["C", 0.5027, 0.3366, 0.6024], ["C", 0.6681, 0.6689, 0.6031], ["C", 0.8344, 0.0012, 0.6016], ["C", 0.6662, 0.1663, 0.6006], ["C", 0.8349, 0.4991, 0.6023], ["C", 0.9993, 0.8316, 0.6019], ["C", 0.9999, 0.3333, 0.6013], ["Si", 0.1672, 0.667, 0.5597], ["Si", 0.3334, 0.001, 0.5594], ["Si", 0.1675, 0.1669, 0.5587], ["Si", 0.3341, 0.4998, 0.5598], ["Si", 0.5001, 0.8331, 0.5604], ["Si", 0.5003, 0.3342, 0.5596], ["Si", 0.6667, 0.6673, 0.5598], ["Si", 0.833, 0.9999, 0.5592], ["Si", 0.6665, 0.1668, 0.559], ["Si", 0.8341, 0.4998, 0.5596], ["Si", 0.9999, 0.8328, 0.5595], ["Si", 0.9999, 0.3336, 0.5591], ["C", 0.1667, 0.5, 0.5452], ["C", 0.3333, 0.8333, 0.5452], ["C", 0.1667, 1.0, 0.5452], ["C", 0.3333, 0.3333, 0.5452], ["C", 0.5, 0.6667, 0.5452], ["C", 0.5, 0.1667, 0.5452], ["C", 0.6667, 0.5, 0.5452], ["C", 0.8333, 0.8333, 0.5452], ["C", 0.6667, 1.0, 0.5452], ["C", 0.8333, 0.3333, 0.5452], ["C", 0.0, 0.6667, 0.5452], ["C", 0.0, 0.1667, 0.5452], ["Si", 0.1667, 0.5, 0.5026], ["Si", 0.3333, 0.8333, 0.5026], ["Si", 0.1667, 1.0, 0.5026], ["Si", 0.3333, 0.3333, 0.5026], ["Si", 0.5, 0.6667, 0.5026], ["Si", 0.5, 0.1667, 0.5026], ["Si", 0.6667, 0.5, 0.5026], ["Si", 0.8333, 0.8333, 0.5026], ["Si", 0.6667, 1.0, 0.5026], ["Si", 0.8333, 0.3333, 0.5026], ["Si", 0.0, 0.6667, 0.5026], ["Si", 0.0, 0.1667, 0.5026], ["C", 0.1667, 0.6667, 0.4884], ["C", 0.3333, 0.0, 0.4884], ["C", 0.1667, 0.1667, 0.4884], ["C", 0.3333, 0.5, 0.4884], ["C", 0.5, 0.8333, 0.4884], ["C", 0.5, 0.3333, 0.4884], ["C", 0.6667, 0.6667, 0.4884], ["C", 0.8333, 0.0, 0.4884], ["C", 0.6667, 0.1667, 0.4884], ["C", 0.8333, 0.5, 0.4884], ["C", 0.0, 0.8333, 0.4884], ["C", 0.0, 0.3333, 0.4884], ["Si", 0.1667, 0.6667, 0.446], ["Si", 0.3333, 0.0, 0.446], ["Si", 0.1667, 0.1667, 0.446], ["Si", 0.3333, 0.5, 0.446], ["Si", 0.5, 0.8333, 0.446], ["Si", 0.5, 0.3333, 0.446], ["Si", 0.6667, 0.6667, 0.446], ["Si", 0.8333, 0.0, 0.446], ["Si", 0.6667, 0.1667, 0.446], ["Si", 0.8333, 0.5, 0.446], ["Si", 0.0, 0.8333, 0.446], ["Si", 0.0, 0.3333, 0.446], ["C", 1.0, 0.5, 0.432], ["C", 0.1667, 0.8333, 0.432], ["C", 0.0, 0.0, 0.432], ["C", 0.1667, 0.3333, 0.432], ["C", 0.3333, 0.6667, 0.432], ["C", 0.3333, 0.1667, 0.432], ["C", 0.5, 0.5, 0.432], ["C", 0.6667, 0.8333, 0.432], ["C", 0.5, 1.0, 0.432], ["C", 0.6667, 0.3333, 0.432], ["C", 0.8333, 0.6667, 0.432], ["C", 0.8333, 0.1667, 0.432], ["Si", 1.0, 0.5, 0.3895], ["Si", 0.1667, 0.8333, 0.3895], ["Si", 0.0, 0.0, 0.3895], ["Si", 0.1667, 0.3333, 0.3895], ["Si", 0.3333, 0.6667, 0.3895], ["Si", 0.3333, 0.1667, 0.3895], ["Si", 0.5, 0.5, 0.3895], ["Si", 0.6667, 0.8333, 0.3895], ["Si", 0.5, 1.0, 0.3895], ["Si", 0.6667, 0.3333, 0.3895], ["Si", 0.8333, 0.6667, 0.3895], ["Si", 0.8333, 0.1667, 0.3895], ["C", 0.1667, 0.6667, 0.3753], ["C", 0.3333, 0.0, 0.3753], ["C", 0.1667, 0.1667, 0.3753], ["C", 0.3333, 0.5, 0.3753], ["C", 0.5, 0.8333, 0.3753], ["C", 0.5, 0.3333, 0.3753], ["C", 0.6667, 0.6667, 0.3753], ["C", 0.8333, 0.0, 0.3753], ["C", 0.6667, 0.1667, 0.3753], ["C", 0.8333, 0.5, 0.3753], ["C", 0.0, 0.8333, 0.3753], ["C", 0.0, 0.3333, 0.3753], ["H", 0.1667, 0.6667, 0.3513], ["H", 0.3333, 0.0, 0.3513], ["H", 0.1667, 0.1667, 0.3513], ["H", 0.3333, 0.5, 0.3513], ["H", 0.5, 0.8333, 0.3513], ["H", 0.5, 0.3333, 0.3513], ["H", 0.6667, 0.6667, 0.3513], ["H", 0.8333, 0.0, 0.3513], ["H", 0.6667, 0.1667, 0.3513], ["H", 0.8333, 0.5, 0.3513], ["H", 0.0, 0.8333, 0.3513], ["H", 0.0, 0.3333, 0.3513], ["Si", 0.0027, 0.501, 0.9971], ["Si", 0.1609, 0.8295, 0.9992], ["Si", 0.9989, 0.9956, 0.0004], ["Si", 0.1619, 0.3288, 0.9992], ["Si", 0.3327, 0.6684, 0.9972], ["Si", 0.3315, 0.1654, 0.0008], ["Si", 0.4991, 0.4989, 0.9992], ["Si", 0.6642, 0.833, 0.9992], ["Si", 0.4986, 0.0004, 0.0017], ["Si", 0.6609, 0.3298, 0.9999], ["Si", 0.8304, 0.6704, 0.9999], ["Si", 0.834, 0.1684, 0.0013], ["C", 0.1659, 0.6652, 0.0129], ["C", 0.3294, 0.9977, 0.0138], ["C", 0.1644, 0.165, 0.014], ["C", 0.3298, 0.4986, 0.0119], ["C", 0.4968, 0.8314, 0.0143], ["C", 0.4981, 0.3317, 0.0146], ["C", 0.6623, 0.6659, 0.0142], ["C", 0.8331, 0.9996, 0.0135], ["C", 0.6665, 0.1677, 0.0148], ["C", 0.8317, 0.4986, 0.0115], ["C", 0.9981, 0.8319, 0.0155], ["C", 0.0004, 0.3349, 0.014], ["Si", 0.1669, 0.6664, 0.0556], ["Si", 0.3322, 0.9993, 0.0564], ["Si", 0.1663, 0.1665, 0.0565], ["Si", 0.3327, 0.5002, 0.0555], ["Si", 0.4991, 0.8324, 0.0563], ["Si", 0.5001, 0.3333, 0.0566], ["Si", 0.6659, 0.6668, 0.0562], ["Si", 0.8334, 0.9997, 0.0562], ["Si", 0.667, 0.1674, 0.0568], ["Si", 0.8336, 0.4999, 0.0554], ["Si", 0.0, 0.8334, 0.0568], ["Si", 0.0008, 0.3346, 0.0563], ["C", 0.1667, 0.5, 0.0706], ["C", 0.3333, 0.8333, 0.0706], ["C", 0.1667, 1.0, 0.0706], ["C", 0.3333, 0.3333, 0.0706], ["C", 0.5, 0.6667, 0.0706], ["C", 0.5, 0.1667, 0.0706], ["C", 0.6667, 0.5, 0.0706], ["C", 0.8333, 0.8333, 0.0706], ["C", 0.6667, 1.0, 0.0706], ["C", 0.8333, 0.3333, 0.0706], ["C", 0.0, 0.6667, 0.0706], ["C", 0.0, 0.1667, 0.0706], ["Si", 0.1667, 0.5, 0.1132], ["Si", 0.3333, 0.8333, 0.1132], ["Si", 0.1667, 1.0, 0.1132], ["Si", 0.3333, 0.3333, 0.1132], ["Si", 0.5, 0.6667, 0.1132], ["Si", 0.5, 0.1667, 0.1132], ["Si", 0.6667, 0.5, 0.1132], ["Si", 0.8333, 0.8333, 0.1132], ["Si", 0.6667, 1.0, 0.1132], ["Si", 0.8333, 0.3333, 0.1132], ["Si", 0.0, 0.6667, 0.1132], ["Si", 0.0, 0.1667, 0.1132], ["C", 0.1667, 0.6667, 0.1273], ["C", 0.3333, 0.0, 0.1273], ["C", 0.1667, 0.1667, 0.1273], ["C", 0.3333, 0.5, 0.1273], ["C", 0.5, 0.8333, 0.1273], ["C", 0.5, 0.3333, 0.1273], ["C", 0.6667, 0.6667, 0.1273], ["C", 0.8333, 0.0, 0.1273], ["C", 0.6667, 0.1667, 0.1273], ["C", 0.8333, 0.5, 0.1273], ["C", 0.0, 0.8333, 0.1273], ["C", 0.0, 0.3333, 0.1273], ["Si", 0.1667, 0.6667, 0.1697], ["Si", 0.3333, 0.0, 0.1697], ["Si", 0.1667, 0.1667, 0.1697], ["Si", 0.3333, 0.5, 0.1697], ["Si", 0.5, 0.8333, 0.1697], ["Si", 0.5, 0.3333, 0.1697], ["Si", 0.6667, 0.6667, 0.1697], ["Si", 0.8333, 0.0, 0.1697], ["Si", 0.6667, 0.1667, 0.1697], ["Si", 0.8333, 0.5, 0.1697], ["Si", 0.0, 0.8333, 0.1697], ["Si", 0.0, 0.3333, 0.1697], ["C", 1.0, 0.5, 0.1838], ["C", 0.1667, 0.8333, 0.1838], ["C", 0.0, 0.0, 0.1838], ["C", 0.1667, 0.3333, 0.1838], ["C", 0.3333, 0.6667, 0.1838], ["C", 0.3333, 0.1667, 0.1838], ["C", 0.5, 0.5, 0.1838], ["C", 0.6667, 0.8333, 0.1838], ["C", 0.5, 1.0, 0.1838], ["C", 0.6667, 0.3333, 0.1838], ["C", 0.8333, 0.6667, 0.1838], ["C", 0.8333, 0.1667, 0.1838], ["Si", 1.0, 0.5, 0.2263], ["Si", 0.1667, 0.8333, 0.2263], ["Si", 0.0, 0.0, 0.2263], ["Si", 0.1667, 0.3333, 0.2263], ["Si", 0.3333, 0.6667, 0.2263], ["Si", 0.3333, 0.1667, 0.2263], ["Si", 0.5, 0.5, 0.2263], ["Si", 0.6667, 0.8333, 0.2263], ["Si", 0.5, 1.0, 0.2263], ["Si", 0.6667, 0.3333, 0.2263], ["Si", 0.8333, 0.6667, 0.2263], ["Si", 0.8333, 0.1667, 0.2263], ["C", 0.1667, 0.6667, 0.2405], ["C", 0.3333, 0.0, 0.2405], ["C", 0.1667, 0.1667, 0.2405], ["C", 0.3333, 0.5, 0.2405], ["C", 0.5, 0.8333, 0.2405], ["C", 0.5, 0.3333, 0.2405], ["C", 0.6667, 0.6667, 0.2405], ["C", 0.8333, 0.0, 0.2405], ["C", 0.6667, 0.1667, 0.2405], ["C", 0.8333, 0.5, 0.2405], ["C", 0.0, 0.8333, 0.2405], ["C", 0.0, 0.3333, 0.2405], ["H", 0.1667, 0.6667, 0.2645], ["H", 0.3333, 0.0, 0.2645], ["H", 0.1667, 0.1667, 0.2645], ["H", 0.3333, 0.5, 0.2645], ["H", 0.5, 0.8333, 0.2645], ["H", 0.5, 0.3333, 0.2645], ["H", 0.6667, 0.6667, 0.2645], ["H", 0.8333, 0.0, 0.2645], ["H", 0.6667, 0.1667, 0.2645], ["H", 0.8333, 0.5, 0.2645], ["H", 0.0, 0.8333, 0.2645], ["H", 0.0, 0.3333, 0.2645], ["O", 0.8138, 0.1613, 0.6515], ["Sn", 0.4281, 0.1497, 0.8373], ["O", 0.7981, 0.0594, 0.7603], ["Al", 0.6189, 0.1636, 0.6747], ["O", 0.114, 0.457, 0.9101], ["O", 0.424, 0.0282, 0.8785], ["Al", 0.5195, 0.8993, 0.7158], ["Al", 0.3696, 0.8976, 0.783], ["O", 0.5036, 0.8875, 0.7575], ["Al", 0.8046, 0.0338, 0.6771], ["Al", 0.5217, 0.6224, 0.7364], ["O", 0.6562, 0.8425, 0.9632], ["Al", 0.9901, 0.8051, 0.943], ["Al", 0.0308, 0.9348, 0.8347], ["O", 0.1349, 0.3015, 0.9616], ["O", 0.7957, 0.3391, 0.7614], ["O", 0.9995, 0.1683, 0.9115], ["Al", 0.4526, 0.4483, 0.8925], ["Al", 0.1497, 0.0527, 0.7714], ["Al", 0.6643, 0.8981, 0.7733], ["O", 0.3321, 0.1951, 0.6533], ["O", 0.6967, 0.6408, 0.8667], ["O", 0.2083, 0.5815, 0.8515], ["Al", 0.4945, 0.3409, 0.943], ["O", 0.0322, 0.3315, 0.7848], ["Al", 0.102, 0.2606, 0.8133], ["O", 0.3459, 0.6859, 0.9602], ["O", 0.7351, 0.0828, 0.8664], ["O", 0.7008, 0.8481, 0.6559], ["Sn", 0.2103, 0.8957, 0.885], ["O", 0.1496, 0.9992, 0.699], ["Al", 0.0484, 0.6041, 0.8483], ["O", 0.6029, 0.4418, 0.9091], ["Al", 0.2192, 0.3488, 0.7286], ["O", 0.8359, 0.6966, 0.9647], ["O", 0.8205, 0.6505, 0.6528], ["O", 0.9335, 0.4987, 0.8174], ["O", 0.2908, 0.3081, 0.6973], ["O", 0.8922, 0.4882, 0.8715], ["O", 0.2649, 0.4313, 0.8069], ["O", 0.8696, 0.7888, 0.8123], ["O", 0.6913, 0.9014, 0.8121], ["O", 0.0821, 0.7109, 0.7026], ["O", 0.6511, 0.049, 0.92], ["O", 0.5194, 0.633, 0.8257], ["Al", 0.2136, 0.5248, 0.7794], ["Al", 0.1524, 0.147, 0.6747], ["Al", 0.0444, 0.547, 0.7199], ["O", 0.5562, 0.7501, 0.7074], ["Sn", 0.6788, 0.4059, 0.7337], ["O", 0.8387, 0.1892, 0.9645], ["Al", 0.7955, 0.3431, 0.8414], ["O", 0.0184, 0.4925, 0.9602], ["Al", 0.2217, 0.8846, 0.6891], ["O", 0.3347, 0.1783, 0.9636], ["O", 0.5134, 0.0121, 0.9655], ["O", 0.525, 0.5121, 0.6564], ["O", 0.0136, 0.4953, 0.6531], ["O", 0.4857, 0.0215, 0.8124], ["O", 0.3109, 0.6295, 0.6541], ["O", 0.8374, 0.7615, 0.7017], ["Al", 0.2968, 0.6452, 0.9201], ["Al", 0.5521, 0.9643, 0.8868], ["O", 0.9562, 0.0783, 0.7], ["O", 0.014, 0.0211, 0.6502], ["Al", 0.9762, 0.9369, 0.7153], ["O", 0.1813, 0.2067, 0.7521], ["O", 0.8176, 0.587, 0.7645], ["O", 0.4976, 0.0211, 0.652], ["O", 0.3649, 0.5473, 0.8993], ["Al", 0.9931, 0.3121, 0.9378], ["O", 0.0515, 0.2706, 0.8529], ["Al", 0.4586, 0.3431, 0.6803], ["O", 0.3105, 0.7103, 0.7979], ["Al", 0.3892, 0.6938, 0.8332], ["O", 0.6579, 0.3184, 0.6522], ["O", 0.1707, 0.7046, 0.9041], ["O", 0.7761, 0.2016, 0.8155], ["Al", 0.9877, 0.5323, 0.9168], ["O", 0.4498, 0.8138, 0.9111], ["O", 0.5781, 0.5189, 0.7129], ["Al", 0.7673, 0.5589, 0.8896], ["O", 0.4358, 0.2976, 0.8089], ["O", 0.6693, 0.053, 0.6986], ["O", 0.6327, 0.3041, 0.9616], ["O", 0.8479, 0.339, 0.9205], ["O", 0.0104, 0.9875, 0.963], ["Al", 0.7045, 0.2015, 0.9417], ["O", 0.1246, 0.4426, 0.7075], ["Al", 0.6445, 0.0191, 0.8305], ["Al", 0.1566, 0.4743, 0.6677], ["O", 0.2172, 0.045, 0.8523], ["O", 0.5481, 0.2555, 0.7021], ["O", 0.3362, 0.5198, 0.7488], ["O", 0.9808, 0.9053, 0.7543], ["O", 0.15, 0.3168, 0.6519], ["O", 0.6225, 0.2963, 0.8517], ["O", 0.2502, 0.9637, 0.7782], ["O", 0.3445, 0.3846, 0.8595], ["Al", 0.6592, 0.6886, 0.6804], ["O", 0.5049, 0.8549, 0.8525], ["O", 0.1054, 0.9506, 0.9145], ["O", 0.3446, 0.2847, 0.9148], ["O", 0.1396, 0.8183, 0.9633], ["O", 0.6632, 0.7341, 0.7626], ["O", 0.5001, 0.4822, 0.9634], ["Al", 0.2026, 0.4329, 0.8747], ["O", 0.898, 0.9481, 0.8579], ["O", 0.914, 0.6534, 0.9149], ["O", 0.0747, 0.7801, 0.8498], ["O", 0.8564, 0.4873, 0.7074], ["O", 0.1697, 0.8416, 0.6519], ["O", 0.3686, 0.9047, 0.7077], ["Al", 0.5435, 0.8891, 0.9444], ["Al", 0.8439, 0.2168, 0.778], ["Al", 0.7216, 0.7697, 0.8378], ["O", 0.0845, 0.0856, 0.8071], ["Al", 0.8379, 0.757, 0.7735], ["O", 0.0838, 0.5691, 0.759], ["Al", 0.9143, 0.1097, 0.8743], ["Al", 0.9105, 0.6519, 0.6855], ["Sn", 0.1573, 0.1456, 0.935], ["Al", 0.4192, 0.4398, 0.8235], ["Al", 0.9178, 0.5093, 0.7788]]}, "definitions": "The barrier for holes is the channel's valence edge less the insulator's, and that for electrons is the insulator's conduction edge less the channel's. By our own rule, the glass's valence edge passes over one filled level for every 20 anions, which in oxides usually puts it 0.2 to 0.7 eV under the highest, and with nitrogen can put it further. Its conduction edge passes over up to as many empty levels that are spread over fewer than ten atoms.", "notes_on_the_results": {"why_null": "Most of this design's stacks have no gap, so charge can cross their interfaces and pin the line-up. The mean barriers are left null, as are those of each stack with no gap."}, "run_times": ["r²SCAN and HSE06 on the channel's crystal (8 atoms): 8 s on 16 vCPUs (Intel Xeon).", "melt, quench and vibrations of the glass with PET-MAD, 6 runs (125 atoms): 1,728 to 5,541 s each on 4 vCPUs (AMD EPYC, Intel Xeon).", "r²SCAN relaxation of the glass in the DFT code, 6 runs (125 atoms): 141 to 239 s each on 16 vCPUs (AMD EPYC).", "levels of the glass in the DFT code, once with HSE06 and twice with dielectric-dependent PBE0, 6 runs (125 atoms): 172 to 336 s each on 16 vCPUs (AMD EPYC, Intel Xeon).", "melt and quench of the insulator on the channel with PET-MAD, 10 runs (292 atoms): 1,385 to 2,320 s each on 16 vCPUs (AMD EPYC).", "r²SCAN relaxation of the stack in the DFT code, 10 runs (388 atoms): 195 to 873 s each on 16 vCPUs (AMD EPYC, Intel Xeon)."]}